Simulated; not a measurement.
{"formula": "Sc4In2O9", "space_group": "P-3c1", "property": "band gap", "method": {"name": "HSE06, without phonons or spin–orbit coupling, but for the values that name the coupling", "program": "dft"}, "structure": {"cell": {"a": 5.382, "c": 14.412}, "sites": [["Sc", "4d", "1/3", "2/3", 0.022], ["Sc", "4d", "1/3", "2/3", 0.3116], ["In", "4c", 0, 0, 0.1426], ["O", "6f", 0.3069, 0, 0.25], ["O", "12g", 0.0339, 0.3764, 0.9177]], "relaxed_in": "r²SCAN", "starting_structure": "a calculated one from the Alexandria database"}, "values": {"band_gap_eV": 5.43, "gap_type": "direct", "valence_top_at": "Γ", "conduction_bottom_at": "Γ", "least_direct_gap_eV": 5.43, "band_gap_with_spin_orbit_eV": 5.43}, "ground_state": {"method": "r²SCAN", "program": "dft", "energy_above_hull_meV_per_atom": 45, "band_gap_eV": 4.44, "magnetic_order": "none"}, "notes_on_the_results": {"notes": ["Spin–orbit coupling doesn't change the gap in r²SCAN on this structure, and so is taken not to change HSE06's."], "on_the_method": {"known_error": "In our tests on crystals other than halides to which it gave 4 to 6 eV, HSE06 missed 14 measured band gaps by 0.4 eV on average, nearly always too narrow, and 28 edges of absorption by as much, either way."}}, "run_times": {"this_property": ["HSE06 single point with band energies (30 atoms, 36 k-points, bands at 3 k-points): 47 s on 16 vCPUs (Intel Xeon 6975P-C).", "r²SCAN+SOC single point with band energies (30 atoms, 36 k-points, with a search for the band edges over many further k-points): 24 s on 16 vCPUs (AMD EPYC).", "Together these used 19 vCPU-minutes.", "Of these, the runs added for a study of the band edges with spin–orbit coupling (methods run: r²SCAN+SOC) used 6.4 vCPU-minutes.", "A calculation may also rest on runs that weren't added for it."]}}